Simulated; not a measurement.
{"formula": "CuCr3O8", "space_group": "C2/m", "property": "Bader charges", "method": {"name": "r²SCAN+U (U = 3 eV on Cu and 1 eV on Cr), with Bader's analysis of the density", "program": "our DFT code", "known_error": "In our tests on over 100 crystals, our DFT code's and VASP's mean charges of an element differed by 0.01 e in the median, and by about 0.3 e at most, in perchlorates, where our DFT code's match a calculation with all the electrons."}, "notes": ["Sites are numbered by element in the order of the structure's list, and are given only where an element's atoms differ by 0.05 e or more.", "A Bader charge is not an oxidation state: in a salt it's usually smaller, and in an alloy it also counts how the atoms share the space.", "Our own script averages the atoms' charges, and gives any maximum of the density on a bond between two like atoms of a non-metal or metalloid to those atoms.", "The remaining notes are on the crystal's structure and ground state.", "In our tests on oxides, the gap in r²SCAN with a U missed measured ones by 0.5 eV on average, and was about as often too wide as too narrow.", "r²SCAN+U can choose the wrong magnetic order, or give one to a crystal that really has none."], "structure": {"cell": {"a": 8.204, "b": 5.493, "c": 6.365, "beta": 93.05}, "sites": [["Cu", "2a", 0, 0, 0], ["Cr", "2c", 0, 0, 0.5], ["Cr", "4i", 0.3523, 0, 0.2643], ["O", "4i", 0.2402, 0, 0.0495], ["O", "4i", 0.2333, 0, 0.4629], ["O", "8j", 0.0311, 0.2459, 0.7259]], "relaxed_in": "r²SCAN+U (U = 3 eV on Cu and 1 eV on Cr)", "starting_structure": "a calculated one from the Alexandria database"}, "values": {"mean_charges_e": {"Cu": 1.04, "Cr": 2.11, "O": -0.92}, "charges_of_unlike_sites_e": {"Cr1": 1.97, "Cr2": 2.19, "O1": -0.8, "O2": -0.89, "O3": -1.0}, "mean_basin_volumes_Å3": {"Cu": 10.3, "Cr": 7.4, "O": 13.8}}, "ground_state": {"method": "r²SCAN+U", "program": "our DFT code", "energy_above_hull_meV_per_atom": 45, "magnetic_order": "ferromagnetic"}, "run_times": {"this_property": ["Our DFT code, r²SCAN+U single point with Bader charges (12 atoms, 384 k-points, spin-polarised): 43 s on 16 vCPUs (AMD EPYC)."]}}